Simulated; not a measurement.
{"formula": "Mg3CoO4", "space_group": "Cmmm", "property": "band gap", "method": {"name": "HSE06, without phonons or spin–orbit coupling", "program": "dft", "known_error": "In our tests on 44 magnetic insulators of 3d metals, HSE06 missed the measured gap, mostly an edge of absorption, by 0.7 eV on average, and was usually too wide."}, "notes": ["Whether the gap is direct is judged in the zone of the magnetic cell, which is twice as large as the crystal's primitive cell and folds its bands.", "Excitations within a partly filled d shell can absorb light far below this gap.", "The remaining notes are on the crystal's structure and ground state.", "r²SCAN+U can choose the wrong magnetic order, or give one to a crystal that really has none."], "structure": {"cell": {"a": 5.959, "b": 8.451, "c": 2.984}, "sites": [["Mg", "2a", 0, 0, 0], ["Mg", "4f", 0.25, 0.25, 0.5], ["Co", "2b", 0.5, 0, 0], ["O", "4h", 0.2455, 0, 0.5], ["O", "4i", 0, 0.2468, 0]], "relaxed_in": "r²SCAN+U (U = 2.3 eV on Co)", "starting_structure": "a calculated one from the Open Quantum Materials Database"}, "values": {"band_gap_eV": 4.41, "gap_type": "indirect", "least_direct_gap_eV": 4.46, "sizes_of_the_largest_moments_within_atomic_spheres_μB": {"Co": 2.63}}, "ground_state": {"method": "r²SCAN+U", "program": "dft", "energy_above_hull_meV_per_atom": 2, "band_gap_eV": 3.32, "magnetic_order": "antiferromagnetic"}, "run_times": {"this_property": ["HSE06 single point with band energies (16 atoms, 40 k-points, bands at 6 k-points, spin-polarised): 32 s on 16 vCPUs (AMD EPYC)."]}}